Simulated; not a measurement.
{"formula": "Ag2Ni2O5", "space_group": "Fmmm", "property": "relaxed structure and formation energy", "method": {"name": "r²SCAN+U (U = 2.4 eV on Ni)", "program": "dft", "known_error": "On oxides and halides with a U in our tests, it missed measured formation enthalpies by 0.03 eV per atom and volumes by 1% on average. Its competing phases and elements may have used any of our builds. Put on one zero, their energies agreed within 0.13 meV per atom in nine of ten, but about one magnetic run in fifty ended in another state."}, "notes": ["A learned potential took the relaxation's first steps, and DFT finished it. No distortion of lower symmetry was looked for, except any that an order of spins or orbitals brings, so the crystal may be unstable against one.", "The hull is built from a list of measured and predicted phases of these elements, in the same method. Most of those were relaxed by a learned potential and then loosely by DFT, which in a few left the potential's cell as it was.", "The energies of the metals with a U, and of O₂, F₂ and Cl₂, each have a shift that is fitted to measured formation enthalpies.", "The states at the Fermi level are averaged over about 0.1 eV.", "A label such as O1 counts that element's sites, in the structure's order.", "The formation energy is relative to fcc Ag, Ni's fitted energy and O₂'s fitted energy.", "Our list of phases has no other structure of this formula, so none was compared.", "r²SCAN+U can choose the wrong magnetic order, or give one to a crystal that really has none."], "caution": "Some of these results are doubtful; see the notes after them.", "structure": {"cell": {"a": 5.429, "b": 6.994, "c": 10.455}, "sites": [["Ag", "8i", 0, 0, 0.2268], ["Ni", "8e", 0.25, 0.25, 0], ["O", "4a", 0, 0, 0], ["O", "16m", 0, 0.2077, 0.3755]], "relaxed_in": "r²SCAN+U (U = 2.4 eV on Ni)", "before_relaxation": {"source": "a calculated one from the Alexandria database", "space_group": "Fmmm", "cell": {"a": 5.756, "b": 6.711, "c": 10.889}, "sites": [["Ag", "8i", 0, 0, 0.2367], ["Ni", "8e", 0.25, 0.25, 0], ["O", "4a", 0, 0, 0], ["O", "16m", 0, 0.2167, 0.3706]]}}, "values": {"formation_energy_eV_per_atom": -0.447, "energy_above_hull_meV_per_atom": 229, "band_gap_eV": 0.0, "states_at_fermi_level_per_eV_per_atom": 0.34, "unenhanced_sommerfeld_coefficient_mJ_per_K2_per_mol_of_atoms": 0.79, "density_g_per_cm3": 6.91, "volume_Å3_per_atom": 11.03, "magnetic_order": "antiferromagnetic", "kind_of_order_is_decided_in_this_method": true, "net_moment_μB_per_formula_unit": 0.0, "dimensions_of_bonding": 3, "is_polar": false, "nearest_neighbours_Å": {"Ni–O": 1.9, "Ag–O": 2.13}, "neighbours": {"Ag": "5 O (2 at 2.13, 2 at 2.31 and 1 at 2.37 Å) and 2 Ag at 2.76 Å", "Ni": "6 O (4 at 1.90 and 2 at 2.21 Å)", "O1": "4 Ni at 2.21 Å and 2 Ag at 2.37 Å", "O2": "2 Ni at 1.90 Å (91° apart) and 2 Ag at 2.13 and 2.31 Å"}, "shortest_distances_of_other_pairs_Å": {"Ni–Ni": 2.71, "Ag–Ni": 3.24}, "lowest_mixture_of_other_formulas": [{"formula": "AgNiO2", "space_group": "P6_3/mmc", "share_of_atoms": 0.889, "formation_energy_eV_per_atom": -0.76, "structure_is_from": "the Materials Project"}, {"formula": "O2", "share_of_atoms": 0.111}], "energy_above_that_mixture_meV_per_atom": 229}, "notes_on_the_results": {"notes": ["Through its 5 O, Ag shares edges with 2 Ag and 4 Ni, and corners with 1 Ag (Ag–O–Ag 180°) and 4 Ni. Through its 6 O, Ni shares faces with 2 Ni, edges with 4 Ag, and corners with 4 Ag and 4 Ni (Ni–O–Ni 104 to 180°).", "Against the structure on which the magnetic orders were first compared, the lowest one's relaxation strains the crystal by up to 1.2%.", "Occupations of the d shells' natural orbitals, out of 1 for each spin, with U = 2.4 eV on Ni: Ni, majority 1.00, 0.99 × 2, 0.98, 0.71 and minority 1.00, 0.99 × 2, 0.31, 0.23.", "The electrons with a U may settle in several states, and this is the lowest that a search found in this cell.", "The crystal comes out as a metal with its U, which suits insulators: a U favours moments, and an order of charges or orbitals that would open a gap can be missed."]}, "run_times": {"relaxation_and_ground_state": ["The learned potential PET-OMat, first guess at the structure, which DFT may not use (9 atoms): 9 s on 4 vCPUs (AMD EPYC).", "r²SCAN+U single point, 9 runs: from 9 s (9 atoms, 288 k-points, light settings) to 29 s (9 atoms, 288 k-points, spin-polarised, light settings) on 4 vCPUs (AMD EPYC), summing to 2.3 min.", "r²SCAN+U single point, 12 runs (spin-polarised): from 8 s (18 atoms, 144 k-points, light settings) to 38 s (18 atoms, 576 k-points) on 16 vCPUs (AMD EPYC), summing to 3.3 min.", "r²SCAN+U search for the lowest filling of the orbitals, 2 runs (spin-polarised, light settings): 10 s (9 atoms, 32 k-points) and 11 s (18 atoms, 3×3×3 k-mesh) on 4 vCPUs (AMD EPYC).", "r²SCAN+U relaxation, 3 runs: from 17 s (9 atoms, 384 k-points, 8 steps) to 51 s (18 atoms, 240 k-points, spin-polarised, 8 steps) on 16 vCPUs (AMD EPYC), summing to 92 s.", "r²SCAN+U single point with band energies (18 atoms, 576 k-points, bands at 197 k-points, spin-polarised): 70 s on 16 vCPUs (AMD EPYC).", "Together these used 1.8 vCPU-hours."]}}